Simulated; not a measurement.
{"formula": "BaFeP2O7", "space_group": "P2_1/c", "property": "band gap", "method": {"name": "HSE06, without phonons or spin–orbit coupling", "program": "dft", "known_error": "In our tests on 44 magnetic insulators of 3d metals, HSE06 missed the measured gap, mostly an edge of absorption, by 0.7 eV on average, and was usually too wide."}, "notes": ["Excitations within a partly filled d shell can absorb light far below this gap.", "Coordinates of k are in the reciprocal axes of the conventional cell.", "The remaining notes are on the crystal's structure and ground state.", "r²SCAN+U can choose the wrong magnetic order, or give one to a crystal that really has none."], "values": {"band_gap_eV": 4.24, "gap_type": "indirect, but nearly direct", "valence_top_at": "zone-boundary point k = (0, 0.5, 0)", "conduction_bottom_at": "zone-boundary point k = (0.5, 0, 0)", "least_direct_gap_eV": 4.25, "least_direct_gap_at": "zone-boundary point k = (0.5, 0, 0)", "sizes_of_the_largest_moments_within_atomic_spheres_μB": {"Fe": 3.42}}, "structure": {"cell": {"a": 5.584, "b": 8.425, "c": 13.915, "beta": 112.37}, "sites": [["Ba", "4e", 0.0625, 0.1409, 0.2827], ["Fe", "4e", 0.4227, 0.1576, 0.6081], ["P", "4e", 0.2029, 0.6898, 0.0154], ["P", "4e", 0.4161, 0.5488, 0.6594], ["O", "4e", 0.0643, 0.1667, 0.4817], ["O", "4e", 0.2116, 0.6722, 0.9077], ["O", "4e", 0.2835, 0.6279, 0.546], ["O", "4e", 0.2962, 0.0776, 0.8038], ["O", "4e", 0.2971, 0.6261, 0.7305], ["O", "4e", 0.3416, 0.1257, 0.1456], ["O", "4e", 0.406, 0.5869, 0.0973]], "relaxed_in": "r²SCAN+U (U = 2.5 eV on Fe)", "starting_structure": "a guess, made by putting other elements into another crystal's structure, and relaxing or resizing it with learned potentials"}, "ground_state": {"method": "r²SCAN+U", "program": "dft", "energy_above_hull_meV_per_atom": 0, "band_gap_eV": 3.46, "magnetic_order": "antiferromagnetic"}, "run_times": {"this_property": ["HSE06 single point with band energies (44 atoms, 18 k-points, bands at 6 k-points, spin-polarised): 1.9 min on 32 vCPUs (AMD EPYC)."]}}